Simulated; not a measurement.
{"formula": "BaSnO3", "space_group": "Pm-3m", "property": "sound speeds, the Debye temperature, and rough estimates of the thermal conductivity", "method": {"name": "Christoffel's equation for sound, starting from the crystal as relaxed in optB88-vdW", "program": "VASP 6.6.1", "run_in": "optB88-vdW", "by_quantity": ["Debye temperature, longitudinal speed of sound, transverse speed of sound: optB88-vdW, from the elastic constants"], "in_general": "The elastic constants, from strained cells in the ground state's own method, give the speeds and the Debye temperature. Cahill's model gives the conductivity of a glass, and Slack's formula a rough one for the crystal, with no scattering calculated and the anharmonicity guessed from Poisson's ratio. In our test on 51 measured crystals, with r²SCAN's elastic constants, Slack's was typically off by a factor of 2.6, either way. The ground state's own program gives the stresses. Our own scripts fit the elastic constants to them, and apply the published formulas."}, "structure": {"cell": {"a": 4.159}, "sites": [["Ba", "1a", 0, 0, 0], ["Sn", "1b", 0.5, 0.5, 0.5], ["O", "3c", 0, 0.5, 0.5]], "relaxed_in": "optB88-vdW", "starting_structure": "a measured one from the Crystallography Open Database"}, "values": {"longitudinal_sound_speed_of_a_polycrystal_in_km/s": 6.17, "shear_sound_speed_of_a_polycrystal_in_km/s": 3.66, "Debye_mean_of_the_sound_speeds_in_km/s": 4.05, "highest_sound_speed_in_any_direction_in_km/s": 6.18, "lowest_sound_speed_in_any_direction_in_km/s": 3.65, "acoustic_impedance_of_a_polycrystal_in_MRayl": 43.3, "Debye_temperature_from_the_elastic_constants_in_K": 496, "least_lattice_thermal_conductivity_at_300_K_by_Cahill's_model_in_W/(m_K)": 1.08, "lattice_thermal_conductivity_at_300_K_by_Slack's_formula_in_W/(m_K)": 34.0}, "notes_on_the_results": {"notes": ["Sound, from the elastic constants by VASP's optB88-vdW: in a polycrystal 6.17 km/s lengthwise and 3.66 in shear, from a bulk modulus of 142 GPa, a shear modulus of 94.0 GPa and a density of 7.02 g/cm³. Its acoustic impedance is 43.3 MRayl.", "The three waves' speeds in km/s are 6.16, 3.67 and 3.67 along a. Over all directions they range from 3.65 to 6.18.", "Debye temperature: 496 K, from a mean speed of 4.05 km/s, which is over the single crystal's directions and weights the slowest waves most.", "Cahill's model gives 1.08 W/(m K) at 300 K for the conductivity that its lattice would have as a glass, which is roughly the least that it could have.", "Slack's formula gives 34 W/(m K) at 300 K, for 5 atoms in the primitive cell and a Grüneisen parameter of 1.40, which is only guessed from Poisson's ratio, 0.23. No scattering of phonons was calculated."]}, "run_times": {"this_calculation": ["The learned potential PET-OMat, finite-difference Hessian to precondition DFT's relaxation, 2 runs (5 atoms): 1 s each on 4 vCPUs (AMD EPYC).", "VASP, optB88-vdW relaxation in a fixed cell for the elastic constants, 2 runs (5 atoms, 686 k-points, 1 step): 41 to 48 s each on 16 vCPUs (AMD EPYC).", "Together these used 24 vCPU-minutes."]}}